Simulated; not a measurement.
{"formula": "Al2SiSe", "space_group": "I-42d", "property": "large polarons", "method": {"name": "r²SCAN, by Fröhlich's model and Feynman's solution of it, from the band masses, the Born charges and the vibrations at Γ", "program": "dft", "known_error": "In our tests on six simple semiconductors and halides, the electrons' coupling lay within 20% of the value that follows from measurements in five (listed by Devreese, arXiv:cond-mat/0004497) and was half of it in CuCl (whose measured phonon we took from memory), and holes, edges of d or f bands and compounds of Pb, Bi or Po weren't tested."}, "notes": ["Spin–orbit coupling is left out. Where an edge is made of the levels of Se, other than s levels, it can change that carrier's mass severalfold, and the other values change with the mass.", "Masses are in electron masses, at the polar phonons' energy from each band edge, and α is the Fröhlich coupling. The model leaves out short-range forces, which can trap a carrier whatever its α.", "Here k is in the reciprocal vectors of the cell that is given.", "The remaining notes are on the crystal's structure and ground state.", "The gap in r²SCAN is typically 20 to 30% too narrow, by our tests."], "caution": "Some of these results are doubtful; see the notes after them.", "structure": {"cell": {"a": 5.702, "c": 11.528}, "sites": [["Al", "8d", 0.2298, 0.25, 0.125], ["Si", "4a", 0, 0, 0], ["Se", "4b", 0, 0, 0.5]], "relaxed_in": "r²SCAN", "starting_structure": "a calculated one from the Alexandria database"}, "values": {"electron_frohlich_coupling": 0.342, "electron_polaron_binding_meV": 14, "electron_polaron_mass_m_e": 0.49, "hole_frohlich_coupling": 0.411, "hole_polaron_binding_meV": 17, "hole_polaron_mass_m_e": 0.62, "mean_longitudinal_polar_phonon_meV": 41}, "ground_state": {"method": "r²SCAN", "program": "dft", "energy_above_hull_meV_per_atom": 71, "magnetic_order": "none"}, "notes_on_the_results": {"notes": ["ε∞ is 8.94 and ε₀ is 11.8, and 1/ε∞ − 1/ε₀, as a mean over directions, is 0.0269. The longitudinal polar modes that screen most lie between 32 and 61 meV.", "Electrons, at a point near k = (0, 0, 0.93): the conductivity mass is 0.46, and α uses ⟨√m⟩² = 0.47. Summed over the polar modes, α is 0.34, and with a mean phonon of 41 meV the length √(ħ/2mω) is 14.1 Å. The polaron is bound by 14.0 meV, and its mass is 0.49. Another valley at Γ, 0.11 eV further from the gap, is left out.", "Holes, at a point near k = (0.29, 0.29, 0): the conductivity mass is 0.57, and α uses ⟨√m⟩² = 0.68. Summed over the polar modes, α is 0.41, and with a mean phonon of 41 meV the length √(ħ/2mω) is 11.7 Å. The polaron is bound by 16.8 meV, and its mass is 0.62. With the band's anisotropy, the coupling is taken to add to the polaron's mass as α = 0.51 would in a round band. By direction and band, the masses run from about 0.27 to 1.8 or more, so one mass stands for them only roughly. Another valley at a point near k = (0.16, 0, 0.31), 0.10 eV further from the gap, is left out.", "With so narrow a calculated gap, ε∞ and a light band's mass can be far off, and the polarons' values with them."]}, "run_times": {"this_property": ["r²SCAN DFPT Γ-point phonons, permittivity and Born charges with their ground state (8 atoms, 75 k-points, further k-points of its own for the field's response): 26 s on 16 vCPUs (AMD EPYC).", "r²SCAN single point with band energies, 9 runs (8 atoms, 75 k-points): from 6 s (bands at 1 k-point) to 22 s (bands at 92 k-points) on 4 vCPUs (AMD EPYC), summing to 84 s.", "Together these used 13 vCPU-minutes."]}}